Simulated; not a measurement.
{"formula": "In3GaO6", "space_group": "Ia-3", "property": "point defect", "of": {"defect": "interstitial H"}, "method": {"name": "HSE06 supercell at one k-point, with the atoms held where r²SCAN left them after a search in PBEsol, and corrected for its size", "program": "VASP 6.6.1, with our DFT code for the band gap and the permittivities, and pydefect 0.10.1 for the correction", "known_error": "Hydrogen's levels were 0.09 eV from measured ones on average in eight semiconductors."}, "notes": ["Charges from +1 to −1 were calculated, in a supercell of 80 atoms whose images lie 9.9 Å apart. There, at one mean-value k-point, away from Γ, VASP relaxed ten defect structures with PBEsol, and then, with r²SCAN, the best at each charge that the defect held. A relaxation stops, often at its first step in the second functional, once it is predicted to gain under 4 meV more in the first or 8 meV in the second, and that gain is counted. One that runs out of steps may have up to 50 meV left. The size correction (after Kumagai and Oba) uses a static permittivity of 11.2.", "Only its likeliest places were calculated, so a lower one may have been missed. Only the nearest neighbours are listed, so longer bonds may be left out.", "The remaining notes are on the crystal's structure and ground state.", "The gap of an oxide of Zn, Cd, In or tetravalent Sn in r²SCAN is often half the real one."], "caution": "Some of these results are doubtful; see the notes after them.", "values": {"host_band_gap_eV": 2.75, "stable_charges": [1, 0], "transition_levels": [{"charges": "+1/0", "above_valence_band_eV": 2.72, "below_conduction_band_eV": 0.02, "kind": "shallow donor"}]}, "structure": {"cell": {"a": 9.935}, "sites": [["In", "24d", 0.2864, 0, 0.25], ["Ga", "8a", 0, 0, 0], ["O", "48e", 0.0868, 0.1331, 0.6291]], "relaxed_in": "r²SCAN", "starting_structure": "an ordered model of a disordered alloy, made by putting other elements into a structure from the Materials Project or the Crystallography Open Database and relaxing it with the learned potential PET-OMat"}, "ground_state": {"method": "r²SCAN", "program": "our DFT code", "energy_above_hull_meV_per_atom": 39, "magnetic_order": "none"}, "notes_on_the_results": {"notes": ["VASP then ran HSE06 on two of the defect's structures and on the perfect cell, with the atoms held. Those are the states that were stable in r²SCAN or might become so, and the hybrid hasn't tested any other charge. The valence-band top is the perfect cell's highest level, moved by r²SCAN's step from its k-point to the true top, and the gap of 2.7 eV is HSE06's by our DFT code.", "As the Fermi level rises through the gap, the defect's charge goes from +1 to 0. (+1/0) is shallow: no deeper state of its electron was found, and a hydrogen-like model with a calculated band mass of 0.22 free-electron masses binds it by roughly 0.023 eV. No negative state was found to be stable in the gap.", "Counting from the valence-band top, the study from r²SCAN's energies, in the same gap, has (+1/0) shallow, about 0.023 eV from the conduction-band bottom by a hydrogen-like model.", "At a charge of +1, it has 1 O at 1.01 Å.", "In HSE06 some of the charge is in a band at a charge of 0, so that state is left out.", "These further numbers aren't settled. A state at a charge of 0 isn't counted, since some of the charge is in a band. If it is counted, then by HSE06's own states, at +1 and 0, (+1/0) lies 0.66 eV inside the conduction band. The energy of so spread an electron depends on the cell. At its one k-point, the perfect crystal's lowest empty level lies 0.96 eV above the conduction-band bottom, and the electron gains up to 0.13 eV by exchange with itself.", "A shallow level's depth isn't the hybrid's own, since the model takes its mass and permittivity from the study in r²SCAN. HSE06 often makes so wide a gap too narrow, by a few tenths of an eV or, in the widest, by over 2 eV, so levels may lie further from one edge or both than is given, and one just inside the true gap may be missed.", "The remaining notes are on the crystal's structure and ground state.", "Another structure of this formula, one from Alexandria in space group R-3, lies 19 meV per atom below the crystal."]}, "run_times": {"this_property": ["Our DFT code, r²SCAN single point (40 atoms, 3×3×3 k-mesh): 15 s on 4 vCPUs (Intel Xeon Platinum 8259CL).", "Our DFT code, HSE06 single point with band energies (40 atoms, 3×3×3 k-mesh, bands at 2 k-points): 2.5 min on 16 vCPUs (AMD EPYC).", "Our DFT code, r²SCAN single point with band energies (40 atoms, 32 k-points, bands at 4 k-points): 28 s on 4 vCPUs (AMD EPYC).", "Our DFT code, r²SCAN DFPT Γ-point phonons, permittivity and Born charges with their ground state (40 atoms, 32 k-points, 32-point k-mesh for the density and further k-points of its own for the field's response): 2.5 min on 16 vCPUs (AMD EPYC).", "pydefect, finite-size charge corrections, 11 runs: 2 to 3 s each on 4 vCPUs (AMD EPYC), summing to 24 s.", "Its runs, timed or not, include those on the perfect crystal, and the semilocal search for the defect's structures."]}}